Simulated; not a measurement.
{"formula": "BaMgF4", "space_group": "Cmc2_1", "property": "the elastic constants, and the bulk, shear and Young's moduli", "method": {"name": "small strains, starting from the crystal as relaxed in RPBE", "program": "our DFT code", "run_in": "RPBE", "as_run": ["Our DFT code strained the relaxed crystal, in RPBE."], "by_quantity": ["bulk modulus: RPBE, Hill's mean"], "in_general": "The cell is strained slightly along each independent direction, its atoms are relaxed, and the elastic constants are read from the stresses, in the ground state's own method and magnetic order. The moduli are Hill's means for a dense polycrystal at 0 K. They say how a perfect crystal gives at first, and nothing of when it yields or breaks. Our DFT code, VASP or ABINIT gives the forces and stresses, and our own scripts fit the constants to them. Outside our DFT code they also relax the atoms, and they correct VASP's stress for its cutoff."}, "notes": ["Our DFT code strained the relaxed crystal, in RPBE."], "structure": {"cell": {"a": 4.204, "b": 15.344, "c": 6.009}, "sites": [["Ba", "4a", 0, 0.1528, 0], ["Mg", "4a", 0, 0.4176, 0.0445], ["F", "4a", 0, 0.0804, 0.5625], ["F", "4a", 0, 0.305, 0.2302], ["F", "4a", 0, 0.3425, 0.7719], ["F", "4a", 0, 0.4718, 0.3645]], "relaxed_in": "RPBE", "starting_structure": "a measured one from the Crystallography Open Database"}, "values": {"bulk_modulus_in_GPa": 51, "shear_modulus_in_GPa": 25, "Young's_modulus_in_GPa": 64}, "notes_on_the_results": {"notes": ["Elastic constants in GPa (atoms relaxed under strains of about 1%, x along a and y in the plane of a and b): C₁₁ = 106, C₁₂ = 28.7, C₁₃ = 54.0, C₂₂ = 63.6, C₂₃ = 28.2, C₃₃ = 85.2, C₄₄ = 14.8, C₅₅ = 44.5, C₆₆ = 25.3.", "A polycrystal, by Hill's mean: bulk modulus 50.6 GPa, shear modulus 24.7 GPa, Young's modulus 63.7 GPa, Poisson's ratio 0.29."]}, "run_times": {"this_calculation": ["Our DFT code, RPBE relaxation in a fixed cell for the elastic constants, 6 runs (12 atoms, 135 k-points): from 13 s (5 steps) to 29 s (6 steps) on 16 vCPUs, summing to 1.9 min.", "Our DFT code, RPBE relaxation in a fixed cell for the elastic constants (12 atoms, 135 k-points, 3 steps): 23 s on 4 vCPUs (AMD EPYC).", "Together these used 32 vCPU-minutes."]}}